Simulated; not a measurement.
{"formula": "Ta5N6", "space_group": "P6_3/mcm", "property": "electric field gradients and quadrupole couplings", "method": {"name": "r²SCAN", "program": "dft", "known_error": "In our tests on 74 crystals, 83 quadrupole couplings of various elements lay typically 10% from the measured ones, and within 25% four times in five, though small ones can be far off."}, "notes": ["The gradients are for atoms at rest. Vzz is the tensor's principal value of largest size. A coupling is the size of eQVzz/h, for the isotope's tabulated quadrupole moment Q (Stone, IAEA, INDC(NDS)-0833, 2021). A site's number counts its element's sites in the structure's order.", "Spin–orbit coupling is left out, which can move the gradients at and beside Ta. In our tests it moved some heavy elements' by next to nothing, and Bi's in Bi₂Se₃ by over half."], "caution": "Some of these results are doubtful; see the notes after them.", "structure": {"cell": {"a": 5.185, "c": 10.421}, "sites": [["Ta", "4d", "1/3", "2/3", 0], ["Ta", "6g", 0.3241, 0, 0.25], ["N", "12k", 0.3415, 0, 0.6214]], "relaxed_in": "r²SCAN", "starting_structure": "a measured one from the Crystallography Open Database"}, "values": {"sites": {"Ta1": {"Vzz_1e21_V_per_m2": -1.75, "asymmetry": 0.0, "isotope": "181Ta", "quadrupole_coupling_size_MHz": 134, "highest_NQR_line_MHz": 28.8}, "Ta2": {"Vzz_1e21_V_per_m2": -11.2, "asymmetry": 0.11, "isotope": "181Ta", "quadrupole_coupling_size_MHz": 860, "highest_NQR_line_MHz": 184}, "N": {"Vzz_1e21_V_per_m2": 0.77, "asymmetry": 0.74, "Vzz_axis": "at 63° to its shortest bond (to Ta)", "isotope": "14N", "quadrupole_coupling_size_MHz": 0.383, "highest_NQR_line_MHz": 0.358}}}, "ground_state": {"method": "r²SCAN", "program": "dft", "energy_above_hull_meV_per_atom": 18, "magnetic_order": "none"}, "notes_on_the_results": {"notes": ["By Löwdin's projections, N's p orbital along the axis of Vzz holds 1.39 electrons, and the two across it 1.41 each on average. These counts move charge from anions to cations, so they compare only between sites with like neighbours, and to about 0.03 electron. So small an imbalance says little about the gradient.", "At Ta1 and Ta2, a coarser mesh of k-points may change the gradient by up to a quarter, or by 0.04 × 10²¹ V/m² where it is small."]}, "run_times": {"this_property": ["r²SCAN single point with electric field gradients, 2 runs (22 atoms): 9 s (500 k-points) and 10 s (864 k-points) on 16 vCPUs.", "r²SCAN single point (22 atoms, 500 k-points): 20 s on 16 vCPUs (Intel Xeon).", "Together these used 10 vCPU-minutes."]}}